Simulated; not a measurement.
{"guest": "O", "face": "ScSi(010)", "about": "O on the face and between the atoms under it. That bears on whether it gathers at the face of a growing film of ScSi, or is buried in it. The face was cut from the crystal with a = 3.98, b = 9.87, c = 3.66 Å, with Sc outermost.", "coverage": "3 O atoms in the cell, or 5.2 on each nm². One goes under the face while the others stay on their sites.", "method": "Plane-wave PAW DFT in VASP 6.6.1, with its usual datasets at 450 eV. rev-vdW-DF2 made the structures, from the proposals of the learned potential PET-MAD. RPBE, BEEF-vdW and r²SCAN+rVV10 are single points on those, with all lengths scaled to each one's own lattice. The face is an ideal one, in a small cell with no other defect, and energies are electronic unless they say otherwise. The slab is Sc24Si24, 12.5 Å thick with its lowest 16 atoms held, in a cell of 0.58 nm² by 26.1 Å. Its k-mesh is 3×3 for structures and 4×4 shifted for energies, which are extrapolated from a Gaussian smearing of 0.2 eV, and have a dipole correction. The slab's runs have no spin, and each state was tested for a magnet from one start in rev-vdW-DF2. Against rev-vdW-DF2's, lengths are +1.2% in RPBE, +0.1% in BEEF-vdW, +0.2% in r²SCAN+rVV10. A depth is measured from the surface that a ball of radius 4 Å traces as it rolls over the film's nuclei. An atom is on the face where that is negative, shallow down to 2.15 Å, and deep from there to 4.3 Å.", "search": "PET-MAD relaxed 64 layers on the lone atom's sites, and DFT 3 of them. The layer is the lowest whose atoms all stay apart and on the face. The atom that goes under is PET-MAD's most weakly bound, among those whose removal moves no other by over 0.9 Å, if there are any. PET-MAD relaxed 315 starts of that atom, on the face and under it, and found 22 minima that leave the other atoms on their sites. DFT relaxed the lowest few of each zone. A zone's state is the lowest that ended there. Any structure in which whole planes of the film had slid was set aside, even if lower, since these values are for the unfaulted film. PET-MAD then tried 96 bands between near minima, and 48 pushes of the atom. A top is the highest saddle that DFT converged on the lowest route that was found between two states, and was followed down on both sides. A route may begin at any site on the face whose depth is less than −0.8 Å, since moves along the face are taken to be easier. A lower state or route may exist, and a hop this near the face needn't have the bulk's barrier.", "known_errors": ["Our check against measurements, mostly quoted ones, had only lone atoms in pure metals, with no halogen and only two on a lattice site. It added the interstitials' zero-point energies. For the deepest H's energy against the enthalpy of solution in the bulk, in 14 cases (H), rev-vdW-DF2 was off by a mean 0.11 eV (24% of their mean size), and by 21% in the changes between them, which met our mark. The first figure is 42% in RPBE, 52% in BEEF-vdW and 23% in r²SCAN+rVV10. For the face's state against the deepest, beside the enthalpy of segregation, in 15 cases (C, S, Si and H), rev-vdW-DF2 was off by a mean 0.29 eV (23% of their mean size), and by 56% in the changes between them, which missed our mark. The first figure is 25% in RPBE, 25% in BEEF-vdW and 30% in r²SCAN+rVV10. Those on a lattice site were off by 0.70 eV (50%) and 0.75 eV (79%), against measurements that we had marked beforehand as weak.", "For the barriers against measured ones, most of which are of diffusion in the bulk and were set beside the inner hop's, in 15 cases (C, H, N and O), rev-vdW-DF2 was off by a mean 0.24 eV (18% of their mean size), and by 34% in the changes between them, which missed our mark. The first figure is 17% in RPBE, 19% in BEEF-vdW and 19% in r²SCAN+rVV10.", "In random samples, the differences between a case's states and tops moved by a mean 0.01 eV (1% of their mean size) and at most 0.10 eV, in 174 cases, with two more k-points each way in rev-vdW-DF2. Lone atoms' formation energies then moved by a mean 0.01 eV (1% of their mean size) and at most 0.14 eV, in 171 cases. The Bader charges' grid wasn't tested.", "Our DFT code, a second code with its own datasets, differed on the energies between states and tops by a mean 0.02 eV (1% of their mean size) and at most 0.14 eV, in 122 cases, and in r²SCAN+rVV10 by a mean 0.02 eV (1% of their mean size) and at most 0.15 eV, in 122 cases. It didn't repeat the formation energies.", "On lattice sites, a larger slab moved those differences in rev-vdW-DF2 by a mean 0.11 eV (13% of their mean size) and at most 0.53 eV, in 18 cases, and the formation energies by a mean 0.09 eV (5% of their mean size) and at most 0.59 eV, in 20 cases.", "Between the atoms, a larger slab moved those differences in rev-vdW-DF2 by a mean 0.08 eV (4% of their mean size) and at most 0.37 eV, in 9 cases, and the formation energies by a mean 0.05 eV (4% of their mean size) and at most 0.20 eV, in 9 cases.", "With three times the starts, on the same potential, 1 of 119 states and 1 of 15 tops were new or over 0.05 eV lower."], "states": {"on the face": {"mean_formation_energy_eV": {"from": "H2O less H2, in the gas", "rev-vdW-DF2": -1.69, "RPBE": -1.31, "BEEF-vdW": -1.58, "r²SCAN+rVV10": -1.72, "range": "0.41 eV, 26% of their mean size", "signs": "agree"}, "in_rev-vdW-DF2": {"depth_Å": -1.46, "height_over_the_clean_face's_outermost_atoms_Å": 1.71, "nearest_neighbours_Å": {"Sc": [1.92, 1.92]}, "nearest_other_guest_Å": 3.26, "bader_charge_e": -1.17, "largest_move_of_a_film_atom_Å": 0.67, "strain_energy_of_the_film_without_its_guests_on_the_structures_mesh_eV": 2.24, "wavenumbers_cm-1": "187 489 506", "it_and_its_neighbours_Å": "O 0.00 0.00 1.71; Sc 0.19 -1.51 0.56; Sc -0.18 1.52 0.56; O -2.05 2.39 0.87; O 2.06 -2.39 0.87"}}, "shallow": {"energy_over_that_on_the_face_eV": {"rev-vdW-DF2": 0.35, "RPBE": 0.58, "BEEF-vdW": 0.5, "r²SCAN+rVV10": 0.26, "range": "0.32 eV, 76% of their mean size", "signs": "agree"}, "in_rev-vdW-DF2": {"depth_Å": 0.05, "height_over_the_clean_face's_outermost_atoms_Å": -0.42, "nearest_neighbours_Å": {"Si": [1.7], "Sc": [2.03, 2.04, 2.19]}, "nearest_other_guest_Å": 2.51, "bader_charge_e": -1.5, "largest_move_of_a_film_atom_Å": 0.37, "strain_energy_of_the_film_without_its_guests_on_the_structures_mesh_eV": 1.13, "wavenumbers_cm-1": "356 570 631", "it_and_its_neighbours_Å": "O 0.00 0.00 -0.42; Si 1.67 0.00 -0.08; Sc -0.39 1.92 0.11; Sc -0.39 -1.92 0.11; Sc -0.47 0.00 -2.56; O 1.59 -1.34 0.99; O 1.59 1.34 0.99"}}, "deep": {"energy_over_that_on_the_face_eV": {"rev-vdW-DF2": 0.4, "RPBE": 0.74, "BEEF-vdW": 0.61, "r²SCAN+rVV10": 0.42, "range": "0.34 eV, 63% of their mean size", "signs": "agree"}, "in_rev-vdW-DF2": {"depth_Å": 3.69, "height_over_the_clean_face's_outermost_atoms_Å": -3.89, "nearest_neighbours_Å": {"Sc": [2.12, 2.12, 2.13, 2.15], "Si": [2.48, 2.54]}, "nearest_other_guest_Å": 5.26, "bader_charge_e": -1.34, "largest_move_of_a_film_atom_Å": 0.27, "strain_energy_of_the_film_without_its_guests_on_the_structures_mesh_eV": 0.91, "wavenumbers_cm-1": "321 346 397", "it_and_its_neighbours_Å": "O 0.00 0.00 -3.89; Sc -1.95 -0.03 -4.72; Sc 1.95 0.00 -4.72; Sc 0.00 -1.74 -2.67; Sc -0.04 1.67 -2.55; Si 0.00 1.90 -5.48; Si 0.00 -1.95 -5.50; O -1.97 0.52 0.96; O -2.00 3.06 0.91"}}}, "barriers": {"rates": "By transition-state theory for one atom, at kT/h over the highest in free energy of the top and the two states, with no tunnelling or count of equivalent paths. Only that atom vibrates, harmonically and as in rev-vdW-DF2, with modes under 50 cm⁻¹ raised to that. At a top it has the two modes across its own motion.", "°C": [200, 300, 400], "from the face to the shallow state": {"route": "PET-MAD's route has 1 saddle. DFT tried the tops of 3 routes.", "inward": {"barrier_eV": {"rev-vdW-DF2": 0.92, "RPBE": 1.21, "BEEF-vdW": 1.1, "r²SCAN+rVV10": 0.99, "range": "0.29 eV, 27% of their mean size"}, "rev-vdW-DF2_zero_point_change_to_the_top_eV": -0.02, "rev-vdW-DF2_prefactor_at_300_°C_per_s": "6.0e+12", "log10_rate_constant_per_s": {"rev-vdW-DF2": [3.1, 4.9, 6.1], "RPBE": [0.1, 2.4, 3.9], "BEEF-vdW": [1.2, 3.3, 4.7], "r²SCAN+rVV10": [2.5, 4.3, 5.6], "range": [3.0, 2.5, 2.2]}}, "outward": {"barrier_eV": {"rev-vdW-DF2": 0.58, "RPBE": 0.63, "BEEF-vdW": 0.61, "r²SCAN+rVV10": 0.72, "range": "0.14 eV, 22% of their mean size"}, "rev-vdW-DF2_zero_point_change_to_the_top_eV": -0.05, "rev-vdW-DF2_prefactor_at_300_°C_per_s": "1.1e+13", "log10_rate_constant_per_s": {"rev-vdW-DF2": [7.3, 8.4, 9.1], "RPBE": [6.7, 7.9, 8.7], "BEEF-vdW": [7.0, 8.1, 8.9], "r²SCAN+rVV10": [5.8, 7.1, 8.0], "range": [1.5, 1.3, 1.1]}}, "top_in_rev-vdW-DF2": {"depth_Å": -0.2, "height_over_the_clean_face's_outermost_atoms_Å": -0.23, "nearest_neighbours_Å": {"Sc": [2.05, 2.05, 2.31], "Si": [2.06, 2.15]}, "nearest_other_guest_Å": 2.68, "bader_charge_e": -1.47, "largest_move_of_a_film_atom_Å": 0.3, "strain_energy_of_the_film_without_its_guests_on_the_structures_mesh_eV": 0.9, "wavenumbers_cm-1": "291 535", "it_and_its_neighbours_Å": "O 0.00 0.00 -0.23; Sc 0.22 2.00 0.14; Sc 0.22 -2.00 0.14; Si -2.05 0.00 -0.32; Si 2.14 0.00 -0.31; Sc 0.07 0.00 -2.53; O 2.09 -1.29 0.85; O 2.09 1.29 0.85"}, "minima_on_its_two_sides_in_rev-vdW-DF2": {"outer": {"is": "on the face", "depth_Å": -1.28, "eV_against_the_top_on_the_structures_mesh": -0.75}, "inner": {"is": "shallow", "depth_Å": 0.05, "eV_against_the_top_on_the_structures_mesh": -0.59}}}, "from the shallow state to the deep state": {"route": "PET-MAD's route has 8 saddles, of which DFT tried the highest 4. DFT tried the tops of 3 routes.", "inward": {"barrier_eV": {"rev-vdW-DF2": 0.88, "RPBE": 0.8, "BEEF-vdW": 0.86, "r²SCAN+rVV10": 0.98, "range": "0.18 eV, 20% of their mean size"}, "rev-vdW-DF2_zero_point_change_to_the_top_eV": -0.05, "rev-vdW-DF2_prefactor_at_300_°C_per_s": "1.3e+13", "log10_rate_constant_per_s": {"rev-vdW-DF2": [4.2, 5.8, 6.9], "RPBE": [5.1, 6.5, 7.6], "BEEF-vdW": [4.5, 6.0, 7.1], "r²SCAN+rVV10": [3.1, 4.9, 6.2], "range": [2.0, 1.6, 1.4]}}, "outward": {"barrier_eV": {"rev-vdW-DF2": 0.83, "RPBE": 0.63, "BEEF-vdW": 0.75, "r²SCAN+rVV10": 0.83, "range": "0.20 eV, 26% of their mean size"}, "rev-vdW-DF2_zero_point_change_to_the_top_eV": -0.02, "rev-vdW-DF2_prefactor_at_300_°C_per_s": "7.3e+12", "log10_rate_constant_per_s": {"rev-vdW-DF2": [4.2, 5.8, 6.8], "RPBE": [6.3, 7.5, 8.3], "BEEF-vdW": [5.1, 6.5, 7.5], "r²SCAN+rVV10": [4.3, 5.8, 6.9], "range": [2.1, 1.7, 1.5]}}, "top_in_rev-vdW-DF2": {"depth_Å": 3.74, "height_over_the_clean_face's_outermost_atoms_Å": -3.88, "nearest_neighbours_Å": {"Sc": [2.09, 2.13, 2.13, 2.15], "Si": [2.5, 2.53]}, "nearest_other_guest_Å": 5.55, "bader_charge_e": -1.35, "largest_move_of_a_film_atom_Å": 0.86, "strain_energy_of_the_film_without_its_guests_on_the_structures_mesh_eV": 1.31, "wavenumbers_cm-1": "334 352", "it_and_its_neighbours_Å": "O 0.00 0.00 -3.88; Sc -1.93 -0.01 -4.67; Sc 0.03 -1.74 -2.65; Sc 0.03 1.68 -2.56; Sc 1.97 0.01 -4.73; Si 0.02 1.92 -5.48; Si 0.02 -1.94 -5.50; O -1.18 0.57 1.51; O -1.89 3.10 1.08"}, "minima_on_its_two_sides_in_rev-vdW-DF2": {"outer": {"is": "with one of the film's atoms moved by over 1.5 Å", "depth_Å": 3.7, "eV_against_the_top_on_the_structures_mesh": -0.85}, "inner": {"is": "deep", "depth_Å": 3.69, "eV_against_the_top_on_the_structures_mesh": -0.79}}}}, "doubts": ["Some of these results are doubtful; see the notes after them."], "notes_on_the_results": {"doubts": ["The deep state isn't the lowest that was found. A structure with one of the film's atoms moved by over 1.5 Å lies 0.07 eV lower, in rev-vdW-DF2 on the structures' mesh, and such structures weren't sought for themselves.", "The top before the deep state is mainly a motion of other atoms than the one that goes in, so its prefactors are rough."]}, "run_times": ["rev-vdW-DF2 single points on a crystal at several volumes in VASP (4 atoms): 665 s on 16 vCPUs (AMD EPYC).", "RPBE single points on a crystal at several volumes in VASP (4 atoms): 237 s on 16 vCPUs (AMD EPYC).", "BEEF-vdW single points on a crystal at several volumes in VASP (4 atoms): 801 s on 16 vCPUs (Intel Xeon).", "r²SCAN+rVV10 single points on a crystal at several volumes in VASP (4 atoms): 716 s on 16 vCPUs (Intel Xeon).", "a search with the learned potential PET-MAD, 9 runs (48 to 51 atoms): 7 to 3,183 s each on 16 vCPUs (AMD EPYC, Intel Xeon).", "rev-vdW-DF2 relaxation of a slab in VASP, with the learned potential PET-MAD choosing the steps, 14 runs (48 to 51 atoms): 374 to 1,015 s each on 16 vCPUs (AMD EPYC, Intel Xeon).", "rev-vdW-DF2 single point on a slab in VASP, with Bader's charges by critic2, 8 runs (48 to 51 atoms): 392 to 727 s each on 16 vCPUs (AMD EPYC, Intel Xeon).", "RPBE, BEEF-vdW and r²SCAN+rVV10 single points on a slab in VASP, 6 runs (48 to 51 atoms): 854 to 1,784 s each on 16 vCPUs (AMD EPYC, Intel Xeon).", "rev-vdW-DF2 test for spin in VASP (48 atoms): 1,075 s on 16 vCPUs (Intel Xeon).", "rev-vdW-DF2 test for spin, force constants of a guest, and single point without it in VASP, 5 runs (51 atoms): 1,619 to 2,356 s each on 16 vCPUs (AMD EPYC, Intel Xeon).", "rev-vdW-DF2 search for a saddle in VASP, with the learned potential PET-MAD choosing the steps, 9 runs (51 atoms): 925 to 1,396 s each on 16 vCPUs (AMD EPYC, Intel Xeon).", "rev-vdW-DF2 relaxations from a saddle's two sides in VASP, with the learned potential PET-MAD choosing the steps, 2 runs (51 atoms): 2,071 to 3,004 s each on 16 vCPUs (AMD EPYC, Intel Xeon).", "rev-vdW-DF2 relaxation of a molecule, and its single points in four functionals, in VASP, 2 runs (2 to 3 atoms): 132 to 209 s each on 16 vCPUs (AMD EPYC)."]}